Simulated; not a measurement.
{"formula": "MgScVO4", "space_group": "C2/m", "property": "band gap", "method": {"name": "HSE06, without phonons or spin–orbit coupling", "program": "dft", "known_error": "In our tests on seven magnetic oxides of Ti or V, HSE06's gap was 0.9 to 2.2 eV wider than the measured one."}, "notes": ["Whether the gap is direct is judged in the zone of the magnetic cell, which is twice as large as the crystal's primitive cell and folds its bands.", "Excitations within a partly filled d shell can absorb light far below this gap.", "The remaining notes are on the crystal's structure and ground state.", "r²SCAN+U can choose the wrong magnetic order, or give one to a crystal that really has none.", "With a U, an order of the d orbitals can distort a crystal far more than it really does."], "values": {"band_gap_eV": 3.05, "gap_type": "indirect", "least_direct_gap_eV": 3.12, "sizes_of_the_largest_moments_within_atomic_spheres_μB": {"V": 1.56}}, "structure": {"cell": {"a": 10.541, "b": 5.994, "c": 6.14, "beta": 125.31}, "sites": [["Mg", "4i", 0.3772, 0, 0.6262], ["Sc", "2a", 0, 0, 0], ["Sc", "2c", 0, 0, 0.5], ["V", "4e", 0.25, 0.25, 0], ["O", "4i", 0.2448, 0, 0.2243], ["O", "4i", 0.2454, 0, 0.7703], ["O", "8j", 0.0131, 0.2353, 0.7622]], "relaxed_in": "r²SCAN+U (U = 1 eV on V)", "starting_structure": "a calculated one from the Alexandria database"}, "ground_state": {"method": "r²SCAN+U", "program": "dft", "energy_above_hull_meV_per_atom": 34, "band_gap_eV": 1.53, "magnetic_order": "antiferromagnetic"}, "notes_on_the_results": {"notes": ["The remaining notes are on the crystal's structure and ground state.", "The crystal's structure is within 0.1 Å of space group Imma.", "The crystal's relaxation began in space group Imma with 14 atoms in the primitive cell, and didn't keep that symmetry."]}, "run_times": {"this_property": ["HSE06 single point with band energies (28 atoms, 24 k-points, bands at 9 k-points, spin-polarised): 2.0 min on 16 vCPUs (AMD EPYC)."]}}